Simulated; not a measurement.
{"formula": "ZnFeO(PO4)", "space_group": "Cc", "property": "infrared spectrum", "method": {"name": "r²SCAN+U (U = 2.5 eV on Fe), from the harmonic vibrations at Γ and the Born charges, with those charges from Berry phases, and with the electronic permittivity in HSE06", "program": "dft", "known_error": "In our tests of r²SCAN on 200 measured infrared and Raman lines of 41 crystals, half of the frequencies were within 1.6% and nine in ten within 7%, soft ones worst, but no intensity was compared with a measurement; none of those tests was on a magnet."}, "notes": ["In our tests HSE06's electronic permittivity was 5% below the measured one in MnO, and 7 to 25% below PBEsol+U's in four oxides.", "By symmetry, the optical modes are 22A′ + 23A″, seen in both Raman and infrared spectra.", "Only a few kinds of bond are examined in naming a mode's motion, so it may also stretch others.", "The magnetic order has less symmetry than the atoms, and the modes are averaged over its domains, so any splitting that it causes is left out.", "The lines are at their harmonic, transverse frequencies. Stability away from Γ wasn't calculated. Intensities are areas, averaged over directions and for a mole of the formula as it's written. A relative one has the largest as 100. Brackets give the direction of the field that is absorbed. Only the main shares of the kinetic energy are given.", "The remaining notes are on the crystal's structure and ground state.", "In our tests on oxides, the gap in r²SCAN with a U missed measured ones by 0.5 eV on average, and was about as often too wide as too narrow.", "r²SCAN+U can choose the wrong magnetic order, or give one to a crystal that really has none."], "caution": "Some of these results are doubtful; see the notes after them.", "values": {"infrared_active_lines": 45, "strongest_line_cm-1": 643, "its_intensity_km_per_mol": 1147, "total_intensity_km_per_mol": 7109, "highest_polar_longitudinal_frequency_cm-1": 1144, "lines": [{"frequency_cm-1": 24, "symmetry": "A″ (∥ b)", "relative_intensity": 0, "raman_active": true, "kinetic_energy": "Zn 57%, O 36%"}, {"frequency_cm-1": 56, "symmetry": "A′ (⊥ b)", "relative_intensity": 6, "raman_active": true, "kinetic_energy": "Zn 63%, Fe 23%"}, {"frequency_cm-1": 76, "symmetry": "A″ (∥ b)", "relative_intensity": 0, "raman_active": true, "kinetic_energy": "Zn 92%"}, {"frequency_cm-1": 78, "symmetry": "A′ (⊥ b)", "relative_intensity": 5, "raman_active": true, "kinetic_energy": "Zn 59%, O 24%"}, {"frequency_cm-1": 125, "symmetry": "A″ (∥ b)", "relative_intensity": 0, "raman_active": true, "kinetic_energy": "O 66%, Zn 17%"}, {"frequency_cm-1": 127, "symmetry": "A′ (⊥ b)", "relative_intensity": 0, "raman_active": true, "kinetic_energy": "O 82%", "motion": "turns PO₄ groups"}, {"frequency_cm-1": 132, "symmetry": "A″ (∥ b)", "relative_intensity": 0, "raman_active": true, "kinetic_energy": "O 68%"}, {"frequency_cm-1": 163, "symmetry": "A″ (∥ b)", "relative_intensity": 0, "raman_active": true, "kinetic_energy": "O 63%, Zn 21%"}, {"frequency_cm-1": 178, "symmetry": "A′ (⊥ b)", "relative_intensity": 8, "raman_active": true, "kinetic_energy": "O 52%, Fe 37%"}, {"frequency_cm-1": 201, "symmetry": "A′ (⊥ b)", "relative_intensity": 3, "raman_active": true, "kinetic_energy": "O 57%, Zn 29%"}, {"frequency_cm-1": 202, "symmetry": "A″ (∥ b)", "relative_intensity": 5, "raman_active": true, "kinetic_energy": "Fe 63%, O 29%"}, {"frequency_cm-1": 214, "symmetry": "A″ (∥ b)", "relative_intensity": 0, "raman_active": true, "kinetic_energy": "O 84%", "motion": "turns PO₄ groups"}, {"frequency_cm-1": 215, "symmetry": "A′ (⊥ b)", "relative_intensity": 16, "raman_active": true, "kinetic_energy": "O 43%, Fe 33%, Zn 18%"}, {"frequency_cm-1": 220, "symmetry": "A′ (⊥ b)", "relative_intensity": 27, "raman_active": true, "kinetic_energy": "Fe 60%, O 33%"}, {"frequency_cm-1": 232, "symmetry": "A′ (⊥ b)", "relative_intensity": 30, "raman_active": true, "kinetic_energy": "O 48%, Fe 47%"}, {"frequency_cm-1": 254, "symmetry": "A″ (∥ b)", "relative_intensity": 6, "raman_active": true, "kinetic_energy": "Fe 73%, O 17%"}, {"frequency_cm-1": 262, "symmetry": "A′ (⊥ b)", "relative_intensity": 4, "raman_active": true, "kinetic_energy": "O 79%, Fe 15%", "motion": "turns PO₄ groups"}, {"frequency_cm-1": 284, "symmetry": "A″ (∥ b)", "relative_intensity": 0, "raman_active": true, "kinetic_energy": "O 83%"}, {"frequency_cm-1": 311, "symmetry": "A″ (∥ b)", "relative_intensity": 28, "raman_active": true, "kinetic_energy": "O 52%, Zn 17%, Fe 16%"}, {"frequency_cm-1": 313, "symmetry": "A″ (∥ b)", "relative_intensity": 4, "raman_active": true, "kinetic_energy": "O 82%"}, {"frequency_cm-1": 331, "symmetry": "A′ (⊥ b)", "relative_intensity": 0, "raman_active": true, "kinetic_energy": "O 66%, Zn 20%"}, {"frequency_cm-1": 354, "symmetry": "A′ (⊥ b)", "relative_intensity": 0, "raman_active": true, "kinetic_energy": "O 83%"}, {"frequency_cm-1": 355, "symmetry": "A′ (⊥ b)", "relative_intensity": 1, "raman_active": true, "kinetic_energy": "O 90%"}, {"frequency_cm-1": 355, "symmetry": "A″ (∥ b)", "relative_intensity": 0, "raman_active": true, "kinetic_energy": "O 84%", "motion": "bends PO₄ groups"}, {"frequency_cm-1": 419, "symmetry": "A″ (∥ b)", "relative_intensity": 0, "raman_active": true, "kinetic_energy": "Fe 60%, O 25%"}, {"frequency_cm-1": 472, "symmetry": "A′ (⊥ b)", "relative_intensity": 0, "raman_active": true, "kinetic_energy": "O 96%", "motion": "bends PO₄ groups"}, {"frequency_cm-1": 520, "symmetry": "A′ (⊥ b)", "relative_intensity": 5, "raman_active": true, "kinetic_energy": "O 73%, P 25%", "motion": "bends PO₄ groups"}, {"frequency_cm-1": 520, "symmetry": "A″ (∥ b)", "relative_intensity": 3, "raman_active": true, "kinetic_energy": "O 83%", "motion": "bends PO₄ groups"}, {"frequency_cm-1": 548, "symmetry": "A″ (∥ b)", "relative_intensity": 0, "raman_active": true, "kinetic_energy": "O 79%, P 21%", "motion": "bends PO₄ groups"}, {"frequency_cm-1": 556, "symmetry": "A′ (⊥ b)", "relative_intensity": 4, "raman_active": true, "kinetic_energy": "O 70%, P 26%", "motion": "bends PO₄ groups"}, {"frequency_cm-1": 564, "symmetry": "A″ (∥ b)", "relative_intensity": 0, "raman_active": true, "kinetic_energy": "O 77%, P 22%", "motion": "bends PO₄ groups"}, {"frequency_cm-1": 599, "symmetry": "A″ (∥ b)", "relative_intensity": 42, "raman_active": true, "kinetic_energy": "O 83%", "motion": "stretches Zn–O"}, {"frequency_cm-1": 606, "symmetry": "A′ (⊥ b)", "relative_intensity": 12, "raman_active": true, "kinetic_energy": "O 85%", "motion": "stretches Zn–O"}, {"frequency_cm-1": 643, "symmetry": "A′ (⊥ b)", "relative_intensity": 100, "raman_active": true, "kinetic_energy": "O 84%", "motion": "stretches Fe–O"}, {"frequency_cm-1": 646, "symmetry": "A″ (∥ b)", "relative_intensity": 14, "raman_active": true, "kinetic_energy": "O 77%, P 21%", "motion": "bends PO₄ groups"}, {"frequency_cm-1": 657, "symmetry": "A′ (⊥ b)", "relative_intensity": 13, "raman_active": true, "kinetic_energy": "O 80%, P 17%", "motion": "bends PO₄ groups"}, {"frequency_cm-1": 677, "symmetry": "A″ (∥ b)", "relative_intensity": 1, "raman_active": true, "kinetic_energy": "O 92%", "motion": "stretches Fe–O"}, {"frequency_cm-1": 946, "symmetry": "A′ (⊥ b)", "relative_intensity": 90, "raman_active": true, "kinetic_energy": "O 60%, P 40%", "motion": "stretches P–O antisymmetrically"}, {"frequency_cm-1": 950, "symmetry": "A″ (∥ b)", "relative_intensity": 0, "raman_active": true, "kinetic_energy": "O 62%, P 38%", "motion": "stretches P–O antisymmetrically"}, {"frequency_cm-1": 963, "symmetry": "A″ (∥ b)", "relative_intensity": 1, "raman_active": true, "kinetic_energy": "O 97%", "motion": "stretches P–O symmetrically"}, {"frequency_cm-1": 970, "symmetry": "A′ (⊥ b)", "relative_intensity": 1, "raman_active": true, "kinetic_energy": "O 98%", "motion": "stretches P–O symmetrically"}, {"frequency_cm-1": 1014, "symmetry": "A′ (⊥ b)", "relative_intensity": 20, "raman_active": true, "kinetic_energy": "O 59%, P 41%", "motion": "stretches P–O antisymmetrically"}, {"frequency_cm-1": 1036, "symmetry": "A″ (∥ b)", "relative_intensity": 89, "raman_active": true, "kinetic_energy": "O 59%, P 41%", "motion": "stretches P–O antisymmetrically"}, {"frequency_cm-1": 1043, "symmetry": "A′ (⊥ b)", "relative_intensity": 65, "raman_active": true, "kinetic_energy": "O 60%, P 39%", "motion": "stretches P–O antisymmetrically"}, {"frequency_cm-1": 1068, "symmetry": "A″ (∥ b)", "relative_intensity": 13, "raman_active": true, "kinetic_energy": "O 61%, P 39%", "motion": "stretches P–O antisymmetrically"}]}, "structure": {"cell": {"a": 7.364, "b": 8.032, "c": 7.07, "beta": 117.69}, "sites": [["Zn", "4a", 0, 0.188, 0], ["Fe", "4a", 0.002, 0.495, 0.2713], ["P", "4a", 0.0026, 0.1402, 0.5211], ["O", "4a", 0.0026, 0.4178, 0.02], ["O", "4a", 0.0229, 0.2494, 0.355], ["O", "4a", 0.1828, 0.0135, 0.6232], ["O", "4a", 0.3208, 0.4847, 0.9152], ["O", "4a", 0.4831, 0.2532, 0.1913]], "relaxed_in": "r²SCAN+U (U = 2.5 eV on Fe)", "starting_structure": "a calculated one from the Materials Project"}, "ground_state": {"method": "r²SCAN+U", "program": "dft", "energy_above_hull_meV_per_atom": 38, "magnetic_order": "antiferromagnetic"}, "notes_on_the_results": {"notes": ["The second strongest line, at 946 cm⁻¹, is 90% as strong as the strongest, so a small error could make them change places.", "The Born charges, as means over directions and each element's atoms, are 2.21 for Zn, 4.09 for Fe, 3.83 for P and −2.03 for O. A line's dipole needn't follow from the mean Born charges, since their principal values run from 1.69 to 2.68 for Zn, from 3.31 to 5.19 for Fe and from −4.00 to −1.07 for O.", "The remaining notes are on the crystal's structure and ground state.", "The crystal's relaxation began in space group P1 with 16 atoms in the primitive cell, and ended within 0.03 Å of the higher symmetry of space group Cc."]}, "run_times": {"this_property": ["r²SCAN+U finite-difference Γ-point phonons with their ground state (32 atoms, 48 k-points, spin-polarised): 19 min on 16 vCPUs (AMD EPYC).", "r²SCAN+U single point with Berry-phase polarisation, 97 runs (32 atoms, 4×4×4 k-mesh, spin-polarised): 16 s to 2.7 min each on 16 vCPUs, summing to 53 min.", "HSE06 single point (32 atoms, 18 k-points, spin-polarised): 39 s on 16 vCPUs (AMD EPYC).", "HSE06 DFPT permittivity and Born charges with their ground state (32 atoms, 18 k-points, further k-points of its own for the field's response, spin-polarised): 13 min on 32 vCPUs (AMD EPYC).", "Together these used 26 vCPU-hours."]}}